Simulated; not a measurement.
{"formula": "Y2FeC2", "space_group": "C2/m", "property": "relaxed structure and formation energy", "method": {"name": "r²SCAN", "program": "dft", "known_error": "On magnetic metals in our tests, it missed measured formation enthalpies by 0.08 eV per atom and volumes by 2% on average. Its competing phases and elements may have used any of our builds. Put on one zero, their energies agreed within 0.13 meV per atom in nine of ten, but about one magnetic run in fifty ended in another state."}, "notes": ["A learned potential took the relaxation's first steps, and DFT finished it. No distortion of lower symmetry was looked for, except any that an order of spins or orbitals brings, so the crystal may be unstable against one.", "The hull is built from a list of measured and predicted phases of these elements, in the same method. Most of those were relaxed by a learned potential and then loosely by DFT, which in a few left the potential's cell as it was.", "In our tests the cohesive energies of 22 transition metals missed by 0.4 eV per atom on average, and a compound carries its elements' errors in proportion.", "The states at the Fermi level are averaged over about 0.1 eV.", "A label such as Y1 counts that element's sites, in the structure's order.", "The formation energy is relative to hcp Y (ferromagnetic in r²SCAN, unlike the real metal; the moments lower that metal by about 40 meV per Y atom), ferromagnetic bcc Fe and graphite.", "Our list of phases has no other structure of this formula, so none was compared.", "r²SCAN puts the magnetic metals Cr, Fe and Co too low in energy beside many of their compounds, so one that has been made can seem unstable, most of all where that element is among its competing phases. In our tests, the formation energies of CoSb, Co₂P, Zr₂Co, HfCo₂, FeGe, FeSi and Cr₃Si lay about 0.1 to 0.2 eV per atom above measured ones, but those of Pt's alloys with Cr or Fe (CrPt₃, FePt, FePt₃ and Fe₃Pt) lay about as far below.", "r²SCAN can give a metal moments that are too large, or that the real one lacks, and can choose the wrong order."], "values": {"formation_energy_eV_per_atom": -0.342, "energy_above_hull_meV_per_atom": 28, "cohesive_energy_eV_per_atom": 5.97, "band_gap_eV": 0.0, "states_at_fermi_level_per_eV_per_atom": 0.46, "unenhanced_sommerfeld_coefficient_mJ_per_K2_per_mol_of_atoms": 1.09, "density_g_per_cm3": 5.34, "volume_Å3_per_atom": 16.01, "magnetic_order": "antiferromagnetic", "kind_of_order_is_decided_in_this_method": true, "net_moment_μB_per_formula_unit": 0.0, "dimensions_of_bonding": 3, "is_polar": false, "nearest_neighbours_Å": {"Fe–C": 1.9, "Y–C": 2.37}, "neighbours": {"Y1": "4 C (1 at 2.37, 1 at 2.49 and 2 at 2.55 Å), 5 Fe (2 at 3.25, 1 at 3.31 and 2 at 3.39 Å) and 8 Y at 3.39 to 3.69 Å", "Y2": "5 C (1 at 2.46, 3 at 2.53 and 1 at 2.73 Å), 3 Fe (1 at 2.97 and 2 at 3.17 Å) and 9 Y at 3.46 to 3.69 Å", "Fe": "3 C (1 at 1.90 and 2 at 1.91 Å), 1 Fe at 2.45 Å and 8 Y at 2.97 to 3.39 Å", "C1": "1 Fe at 1.91 Å and 5 Y (1 at 2.37, 1 at 2.49 and 3 at 2.53 Å)", "C2": "2 Fe at 1.90 and 1.91 Å (80° apart) and 4 Y (1 at 2.46, 2 at 2.55 and 1 at 2.73 Å)"}, "lowest_mixture_of_other_formulas": [{"formula": "Y12Fe5C15", "space_group": "P-62m", "share_of_atoms": 0.711, "formation_energy_eV_per_atom": -0.403, "structure_is_from": "Alexandria"}, {"formula": "Y2C", "space_group": "R-3m", "share_of_atoms": 0.2, "formation_energy_eV_per_atom": -0.418, "structure_is_from": "the Materials Project"}, {"formula": "Fe", "share_of_atoms": 0.089}], "energy_above_that_mixture_meV_per_atom": 28}, "structure": {"cell": {"a": 10.935, "b": 5.051, "c": 6.768, "beta": 121.03}, "sites": [["Y", "4i", 0.0415, 0, 0.2782], ["Y", "4i", 0.3183, 0, 0.8956], ["Fe", "4i", 0.3703, 0, 0.3717], ["C", "4i", 0.1829, 0, 0.1056], ["C", "4i", 0.4835, 0, 0.7004]], "relaxed_in": "r²SCAN", "before_relaxation": {"source": "a calculated one, made by putting other elements into a structure from the Materials Project or the Crystallography Open Database and relaxing it with the learned potential PET-OMat", "space_group": "C2/m", "cell": {"a": 10.866, "b": 5.029, "c": 6.699, "beta": 121.52}, "sites": [["Y", "4i", 0.0421, 0, 0.2826], ["Y", "4i", 0.3186, 0, 0.8914], ["Fe", "4i", 0.3712, 0, 0.3691], ["C", "4i", 0.1842, 0, 0.1087], ["C", "4i", 0.4835, 0, 0.6983]]}}, "notes_on_the_results": {"notes": ["Through its 4 C, Y1 shares edges with 5 Y, and corners with 4 Y (Y–C–Y 88 to 176°) and 6 Fe. Through its 5 C, Y2 shares edges with 7 Y and 1 Fe, and corners with 4 Y (Y–C–Y 88 to 179°) and 5 Fe. Through its 3 C, Fe shares edges with 1 Y and 1 Fe, and corners with 11 Y.", "The relaxed crystal is itself among the listed phases, one from OQMD."]}, "run_times": {"relaxation_and_ground_state": ["r²SCAN single point, 21 runs: from 12 s (10 atoms, 240 k-points, light settings) to 2.1 min (20 atoms, 120 k-points, spin-polarised, light settings) on 4 vCPUs, summing to 19 min.", "r²SCAN single point, 4 runs (spin-polarised): from 11 s (10 atoms, 240 k-points, light settings) to 28 s (20 atoms, 288 k-points) on 16 vCPUs (Intel Xeon), summing to 66 s.", "r²SCAN relaxation (10 atoms, 240 k-points, spin-polarised, 8 steps): 59 s on 16 vCPUs (Intel Xeon).", "r²SCAN relaxation, 2 runs (20 atoms, spin-polarised): 5 s (128 k-points, 6 steps) and 5 s (120 k-points, 7 steps) on one H100 GPU.", "r²SCAN single point with band energies (20 atoms, 288 k-points, bands at 234 k-points, spin-polarised): 66 s on 16 vCPUs (Intel Xeon).", "Together these used 2.1 vCPU-hours and 10 s of an H100."]}}